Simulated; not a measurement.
{"material": "ScCo on 3C-SiC(001)", "family": "contacts to silicon carbide", "design": {"semiconductor": "3C-SiC", "face": "(001)", "contact": "ScCo"}, "name": "ScCo on 3C-SiC(001)", "semiconductor": "3C-SiC", "semiconductor_face": "(001)", "contact": "ScCo", "contact_structure": "relaxed from COD 1523971", "contact_space_group": "Pm-3m", "spin": "none, so any magnetic order is left out", "terminating_element": null, "segregated_element": null, "method": "Periodic cells of alternating semiconductor and contact, each with two interfaces and its own orientation of the contact, which takes the strain. The learned potential PET-MAD chose each cell's endings and arrangement. Our DFT code then relaxed all but the semiconductor's middle in r²SCAN (PAW, 480 eV). A barrier joins r²SCAN's Fermi level to the bulk's HSE06 band edges through the electrostatic potential in that middle, with spin–orbit coupling in the valence edge. It and the interface energy are means of the cell's two interfaces. The interface energy is against the bulk semiconductor and the strained contact, whose strain energy is the learned potential's, at the chemical potentials given, which are in the middle of any range that is left free, and against the pure element for any added atoms. That with no reservoir has each cell at the potentials that favour it least, of those that the two crystals allow. A relaxation has settled once its forces are under 0.12 eV/Å and the next step promises under 0.03 eV, or once they are under 0.35 eV/Å and two steps have gained under 0.03 eV.", "check_against_measurements": {"summary": "This method failed its comparison with measurements on such contacts. Against 8 published barriers of cleanly laid or reacted contacts on bare 6H-SiC, it was 0.39 eV off (root mean square), and 0.18 eV too high on average. Seven more, on oxygen-covered 3C-SiC, were 0.71 eV too low. Over all 15, the difference between two contacts was 0.51 eV off, which is worse than the 0.41 eV of predicting none, and had the right sign in only 12 of 23 pairs that differ by 0.2 eV or more. Most compounds, and interface energies, are unchecked. The calculated gaps are 0.11 to 0.14 eV under the measured ones in Hara's thesis (Kyoto University). So these values are this method's, and aren't known to be a real contact's.", "properties": {}}, "notes": ["every interface is clean and at 0 K; the search lets the outer 3 to 4 Å of each crystal mix, which for a reactive metal can take up most or all of the contact, as that may be only 11 Å thick", "the search is short and can miss the lowest arrangement, and the barriers have no image lowering or band bending", "the k-mesh is shifted to leave out the zone's centre, so states at a band's very edge aren't sampled; a negative barrier means that the Fermi level lies in the band, and its size is rough", "VASP supplied the band edges' small steps from the k-mesh to the true extrema, and the spin–orbit shift"], "caution": "Some of these results are doubtful; see the notes after them.", "electron_barrier_eV": 0.19, "hole_barrier_eV": 2.04, "hse06_band_gap_eV": 2.22, "interface_energy_J_per_m2": 1.52, "interface_energy_with_no_reservoir_J_per_m2": 1.91, "values_are": "means over the cells", "cells_without_a_result": 0, "barrier_standard_error_eV": 0.33, "barrier_standard_error_is": "from these cells' scatter", "chemical_potentials_against_the_elements_eV": {"Si": -0.36, "C": -0.36, "Sc": -0.32, "Co": -0.32}, "cells": [{"contact_face": "(100)", "contact_strains_percent": [-1.9, -1.9], "area_angstrom2": 37.9, "formula": "C40Co16Sc20Si36", "electron_barrier_eV": -0.15, "hole_barrier_eV": 2.37, "interface_energy_J_per_m2": 1.35, "k_mesh": [4, 4, 1], "largest_force_eV_per_angstrom": 0.08, "relaxation_settled": true, "thickest_mixed_layer_angstrom": 0.0, "contact_atoms": 36, "contact_atoms_over_3.6_angstrom_from_the_semiconductors": 20, "structure_from_the_learned_potential": {"lattice_angstrom": [[6.157, 0.0, 0.0], [0.0, 6.157, 0.0], [-1.545, -1.543, 34.124]], "species": ["Sc", "Sc", "Sc", "Sc", "Co", "Co", "Co", "Co", "Sc", "Sc", "Sc", "Sc", "C", "C", "C", "C", "Si", "Si", "Si", "Si", "C", "C", "C", "C", "Si", "Si", "Si", "Si", "C", "C", "C", "C", "Si", "Si", "Si", "Si", "C", "C", "C", "C", "Si", "Si", "Si", "Si", "C", "C", "C", "C", "Si", "Si", "Si", "Si", "C", "C", "C", "C", "Si", "Si", "Si", "Si", "C", "C", "C", "C", "Si", "Si", "Si", "Si", "C", "C", "C", "C", "Si", "Si", "Si", "Si", "C", "C", "C", "C", "Si", "Si", "Si", "Si", "C", "C", "C", "C", "Sc", "Sc", "Sc", "Sc", "Co", "Co", "Co", "Co", "Sc", "Sc", "Sc", "Sc", "Co", "Co", "Co", "Co", "Sc", "Sc", "Sc", "Sc", "Co", "Co", "Co", "Co"], "cartesian_positions_angstrom": [[3.079, 1.545, -13.424], [3.08, 4.624, -13.424], [0.001, 4.625, -13.424], [6.157, 1.546, -13.424], [4.617, 3.085, -11.822], [4.617, 0.006, -11.822], [1.539, 3.085, -11.822], [1.539, 0.006, -11.822], [3.08, 1.545, -10.339], [3.08, 4.623, -10.339], [0.002, 4.623, -10.339], [0.002, 1.545, -10.339], [4.618, 3.08, -9.379], [1.539, 3.08, -9.379], [4.618, 6.159, -9.379], [1.539, 0.002, -9.378], [0.0, 6.161, -8.17], [3.079, 0.004, -8.17], [0.0, 3.082, -8.17], [3.079, 3.082, -8.17], [-0.001, 1.543, -7.086], [3.077, 1.543, -7.086], [3.077, 4.621, -7.085], [-0.001, 4.621, -7.086], [4.617, 1.542, -5.986], [1.539, 1.542, -5.985], [1.538, 4.62, -5.985], [4.617, 4.62, -5.986], [1.539, 0.002, -4.907], [1.539, 3.08, -4.907], [4.617, 0.002, -4.908], [4.618, 3.081, -4.908], [3.079, 3.079, -3.81], [3.079, 0.0, -3.81], [6.157, 3.079, -3.81], [6.157, 0.0, -3.81], [3.079, 4.618, -2.721], [3.079, 1.539, -2.721], [6.157, 4.618, -2.721], [6.157, 1.539, -2.721], [4.618, 1.539, -1.633], [4.618, 4.618, -1.633], [1.539, 1.539, -1.633], [1.539, 4.618, -1.633], [4.618, 3.079, -0.544], [4.618, 0.0, -0.544], [1.539, 3.079, -0.544], [1.539, 0.0, -0.544], [0.0, 0.0, 0.544], [0.0, 3.079, 0.544], [3.079, 0.0, 0.544], [3.079, 3.079, 0.544], [0.0, 1.539, 1.633], [0.0, 4.618, 1.633], [3.079, 1.539, 1.633], [3.079, 4.618, 1.633], [1.539, 4.618, 2.721], [1.539, 1.539, 2.721], [4.618, 4.618, 2.721], [4.618, 1.539, 2.721], [1.539, 0.0, 3.81], [1.539, 3.079, 3.81], [4.618, 0.0, 3.81], [4.618, 3.079, 3.81], [3.079, 3.077, 4.895], [3.079, -0.002, 4.894], [6.158, 3.076, 4.894], [6.157, -0.002, 4.894], [0.0, 4.616, 5.99], [6.158, 1.537, 5.991], [3.08, 4.616, 5.992], [3.079, 1.537, 5.991], [4.619, 4.613, 7.07], [1.54, 4.613, 7.069], [1.54, 1.535, 7.07], [4.619, 1.535, 7.069], [1.54, 3.074, 8.17], [4.618, 6.153, 8.169], [1.54, 6.152, 8.169], [4.618, 3.074, 8.169], [3.079, 6.151, 9.252], [0.0, 3.073, 9.252], [3.079, 3.072, 9.252], [6.158, 6.151, 9.252], [3.078, 1.537, 10.463], [6.156, 4.615, 10.463], [6.156, 1.537, 10.463], [3.078, 4.615, 10.463], [4.616, 3.077, 11.426], [4.617, -0.001, 11.426], [1.538, 3.077, 11.426], [1.538, -0.001, 11.426], [3.075, 4.615, 12.904], [3.075, 1.536, 12.904], [6.153, 4.615, 12.905], [6.153, 1.536, 12.905], [4.615, 3.078, 14.51], [1.536, 3.078, 14.51], [4.614, -0.001, 14.51], [1.536, -0.001, 14.51], [6.154, 1.539, 16.046], [6.154, 4.617, 16.046], [3.075, 1.539, 16.046], [3.075, 4.617, 16.046], [4.614, 0.0, 17.605], [4.614, 3.079, 17.605], [1.535, 0.0, 17.605], [1.535, 3.079, 17.605], [6.152, 1.54, 19.163], [6.152, 4.619, 19.163], [3.074, 1.54, 19.163], [3.074, 4.619, 19.163]]}, "structure_relaxed_in_r2scan": {"lattice_angstrom": [[6.157, 0.0, 0.0], [0.0, 6.157, 0.0], [-1.541, -1.541, 34.283]], "species": ["Sc", "Sc", "Sc", "Sc", "Co", "Co", "Co", "Co", "Sc", "Sc", "Sc", "Sc", "C", "C", "C", "C", "Si", "Si", "Si", "Si", "C", "C", "C", "C", "Si", "Si", "Si", "Si", "C", "C", "C", "C", "Si", "Si", "Si", "Si", "C", "C", "C", "C", "Si", "Si", "Si", "Si", "C", "C", "C", "C", "Si", "Si", "Si", "Si", "C", "C", "C", "C", "Si", "Si", "Si", "Si", "C", "C", "C", "C", "Si", "Si", "Si", "Si", "C", "C", "C", "C", "Si", "Si", "Si", "Si", "C", "C", "C", "C", "Si", "Si", "Si", "Si", "C", "C", "C", "C", "Sc", "Sc", "Sc", "Sc", "Co", "Co", "Co", "Co", "Sc", "Sc", "Sc", "Sc", "Co", "Co", "Co", "Co", "Sc", "Sc", "Sc", "Sc", "Co", "Co", "Co", "Co"], "cartesian_positions_angstrom": [[3.079, 1.539, -13.48], [3.079, 4.618, -13.48], [0.0, 4.618, -13.48], [6.158, 1.539, -13.48], [4.618, 3.078, -11.863], [4.618, -0.0, -11.863], [1.54, 3.078, -11.863], [1.54, -0.0, -11.863], [3.079, 1.539, -10.366], [3.079, 4.617, -10.367], [0.0, 4.617, -10.367], [0.0, 1.539, -10.366], [4.618, 3.078, -9.361], [1.54, 3.078, -9.361], [4.618, 6.156, -9.361], [1.54, -0.0, -9.361], [0.0, 6.156, -8.175], [3.079, -0.001, -8.175], [0.0, 3.078, -8.175], [3.079, 3.078, -8.175], [0.001, 1.538, -7.082], [3.08, 1.538, -7.082], [3.08, 4.617, -7.082], [0.001, 4.617, -7.082], [4.619, 1.539, -5.992], [1.54, 1.539, -5.993], [1.54, 4.617, -5.993], [4.619, 4.617, -5.993], [1.539, -0.001, -4.904], [1.539, 3.078, -4.904], [4.618, -0.001, -4.904], [4.618, 3.078, -4.904], [3.079, 3.079, -3.81], [3.079, 0.0, -3.81], [6.157, 3.079, -3.81], [6.157, 0.0, -3.81], [3.079, 4.618, -2.721], [3.079, 1.539, -2.721], [6.157, 4.618, -2.721], [6.157, 1.539, -2.721], [4.618, 1.539, -1.633], [4.618, 4.618, -1.633], [1.539, 1.539, -1.633], [1.539, 4.618, -1.633], [4.618, 3.079, -0.544], [4.618, 0.0, -0.544], [1.539, 3.079, -0.544], [1.539, 0.0, -0.544], [0.0, 0.0, 0.544], [0.0, 3.079, 0.544], [3.079, 0.0, 0.544], [3.079, 3.079, 0.544], [0.0, 1.539, 1.633], [0.0, 4.618, 1.633], [3.079, 1.539, 1.633], [3.079, 4.618, 1.633], [1.539, 4.618, 2.721], [1.539, 1.539, 2.721], [4.618, 4.618, 2.721], [4.618, 1.539, 2.721], [1.539, 0.0, 3.81], [1.539, 3.079, 3.81], [4.618, 0.0, 3.81], [4.618, 3.079, 3.81], [3.078, 3.078, 4.899], [3.078, -0.001, 4.899], [6.157, 3.078, 4.899], [6.157, -0.001, 4.899], [-0.0, 4.617, 5.992], [6.157, 1.539, 5.992], [3.078, 4.617, 5.993], [3.078, 1.539, 5.993], [4.618, 4.617, 7.08], [1.539, 4.617, 7.08], [1.539, 1.538, 7.08], [4.618, 1.538, 7.08], [1.54, 3.078, 8.168], [4.618, 6.156, 8.168], [1.54, 6.156, 8.168], [4.618, 3.078, 8.168], [3.079, 6.156, 9.261], [0.0, 3.078, 9.261], [3.079, 3.078, 9.261], [6.157, 6.156, 9.261], [3.079, 1.538, 10.446], [6.157, 4.617, 10.446], [6.157, 1.538, 10.446], [3.079, 4.617, 10.446], [4.618, 3.077, 11.451], [4.618, -0.001, 11.451], [1.539, 3.077, 11.451], [1.539, -0.001, 11.451], [3.078, 4.617, 12.946], [3.078, 1.538, 12.946], [6.157, 4.617, 12.946], [6.157, 1.538, 12.946], [4.617, 3.077, 14.565], [1.538, 3.077, 14.565], [4.617, -0.001, 14.565], [1.538, -0.001, 14.565], [6.156, 1.538, 16.109], [6.156, 4.617, 16.109], [3.077, 1.538, 16.109], [3.077, 4.617, 16.109], [4.616, -0.001, 17.684], [4.616, 3.077, 17.684], [1.538, -0.001, 17.684], [1.538, 3.077, 17.684], [6.155, 1.538, 19.256], [6.155, 4.616, 19.256], [3.077, 1.538, 19.256], [3.077, 4.616, 19.256]]}}, {"contact_face": "(110)", "contact_strains_percent": [4.0, -1.9], "area_angstrom2": 56.9, "formula": "C50Co28Sc28Si54", "electron_barrier_eV": 0.52, "hole_barrier_eV": 1.7, "interface_energy_J_per_m2": 1.7, "rough_electron_barriers_at_the_semiconductors_upper_and_lower_faces_from_the_field_in_its_middle_eV": [0.29, 0.75], "k_mesh": [4, 4, 1], "largest_force_eV_per_angstrom": 0.089, "relaxation_settled": true, "thickest_mixed_layer_angstrom": 0.0, "contact_atoms": 56, "contact_atoms_over_3.6_angstrom_from_the_semiconductors": 40, "structure_from_the_learned_potential": {"lattice_angstrom": [[6.157, 0.0, 0.0], [0.0, 9.236, 0.0], [-1.541, -3.845, 34.657]], "species": ["Co", "Co", "Sc", "Sc", "Sc", "Sc", "Co", "Co", "Sc", "Sc", "Sc", "Sc", "Co", "Co", "Co", "Co", "C", "C", "Si", "Si", "Si", "Si", "Si", "Si", "C", "C", "C", "C", "C", "C", "Si", "Si", "Si", "Si", "Si", "Si", "C", "C", "C", "C", "C", "C", "Si", "Si", "Si", "Si", "Si", "Si", "C", "C", "C", "C", "C", "C", "Si", "Si", "Si", "Si", "Si", "Si", "C", "C", "C", "C", "C", "C", "Si", "Si", "Si", "Si", "Si", "Si", "C", "C", "C", "C", "C", "C", "Si", "Si", "Si", "Si", "Si", "Si", "C", "C", "C", "C", "C", "C", "Si", "Si", "Si", "Si", "Si", "Si", "C", "C", "C", "C", "C", "C", "Si", "Si", "Si", "Si", "Si", "Si", "C", "C", "C", "C", "C", "C", "Si", "Si", "Si", "Si", "Si", "Si", "Co", "Co", "Sc", "Sc", "Sc", "Sc", "Co", "Co", "Co", "Co", "Co", "Co", "Sc", "Sc", "Sc", "Sc", "Co", "Co", "Co", "Co", "Sc", "Sc", "Sc", "Sc", "Co", "Co", "Co", "Co", "Sc", "Sc", "Sc", "Sc", "Co", "Co", "Co", "Co", "Sc", "Sc", "Sc", "Sc"], "cartesian_positions_angstrom": [[4.618, 3.081, -12.76], [1.539, 3.081, -12.76], [6.157, 0.728, -12.596], [3.078, 0.728, -12.596], [3.077, 5.425, -12.598], [6.156, 5.425, -12.598], [1.538, 7.692, -12.552], [4.617, 7.692, -12.552], [6.157, 3.075, -10.663], [3.079, 3.075, -10.663], [3.078, 7.698, -10.41], [6.156, 7.698, -10.41], [4.618, 0.703, -10.023], [1.539, 0.703, -10.023], [1.54, 5.451, -10.024], [4.619, 5.451, -10.024], [1.539, 3.086, -9.096], [4.618, 3.086, -9.096], [-0.0, 0.178, -8.275], [3.078, 0.178, -8.275], [3.078, 5.983, -8.276], [-0.0, 5.983, -8.276], [3.078, 3.084, -8.011], [6.156, 3.084, -8.011], [3.078, 7.699, -7.27], [0.0, 7.699, -7.27], [-0.0, 1.538, -6.983], [3.078, 1.538, -6.983], [3.078, 4.626, -6.981], [-0.0, 4.626, -6.981], [1.54, 7.698, -6.104], [4.618, 7.699, -6.105], [4.618, 1.522, -5.935], [1.539, 1.523, -5.935], [1.539, 4.639, -5.934], [4.618, 4.639, -5.934], [1.539, 3.08, -4.875], [1.539, 6.195, -4.914], [1.539, -0.034, -4.914], [4.618, 3.08, -4.875], [4.618, 6.196, -4.914], [4.618, -0.034, -4.914], [3.079, 0.0, -3.81], [3.079, 3.079, -3.81], [3.079, 6.157, -3.81], [6.157, 0.0, -3.81], [6.157, 3.079, -3.81], [6.157, 6.157, -3.81], [3.079, 1.539, -2.721], [3.079, 4.618, -2.721], [3.079, 7.696, -2.721], [6.157, 1.539, -2.721], [6.157, 4.618, -2.721], [6.157, 7.696, -2.721], [4.618, 7.696, -1.633], [4.618, 1.539, -1.633], [4.618, 4.618, -1.633], [1.539, 7.696, -1.633], [1.539, 1.539, -1.633], [1.539, 4.618, -1.633], [4.618, 0.0, -0.544], [4.618, 3.079, -0.544], [4.618, 6.157, -0.544], [1.539, 0.0, -0.544], [1.539, 3.079, -0.544], [1.539, 6.157, -0.544], [0.0, 6.157, 0.544], [0.0, 0.0, 0.544], [0.0, 3.079, 0.544], [3.079, 6.157, 0.544], [3.079, 0.0, 0.544], [3.079, 3.079, 0.544], [0.0, 7.696, 1.633], [0.0, 1.539, 1.633], [0.0, 4.618, 1.633], [3.079, 7.696, 1.633], [3.079, 1.539, 1.633], [3.079, 4.618, 1.633], [1.539, 4.618, 2.721], [1.539, 7.696, 2.721], [1.539, 1.539, 2.721], [4.618, 4.618, 2.721], [4.618, 7.696, 2.721], [4.618, 1.539, 2.721], [1.539, 6.157, 3.81], [1.539, 0.0, 3.81], [1.539, 3.079, 3.81], [4.618, 6.157, 3.81], [4.618, 0.0, 3.81], [4.618, 3.079, 3.81], [3.079, 3.086, 4.894], [3.079, 6.155, 4.903], [3.079, -0.012, 4.895], [6.158, 3.086, 4.894], [6.158, 6.156, 4.902], [6.158, -0.013, 4.895], [6.157, 1.536, 5.963], [3.079, 1.537, 5.964], [6.157, 4.624, 6.004], [3.079, 4.622, 6.005], [6.157, 7.687, 6.009], [3.079, 7.687, 6.009], [4.618, 1.536, 7.035], [1.539, 1.536, 7.035], [4.619, 4.624, 7.097], [1.54, 4.624, 7.096], [4.618, 7.682, 7.103], [1.54, 7.683, 7.102], [1.54, 3.069, 8.143], [4.618, 3.069, 8.143], [4.618, 0.002, 8.151], [1.539, 0.002, 8.15], [4.619, 6.151, 8.222], [1.54, 6.15, 8.221], [6.158, 0.3, 9.196], [3.079, 0.3, 9.196], [3.08, 2.794, 9.194], [0.001, 2.794, 9.194], [6.159, 6.136, 9.35], [3.08, 6.136, 9.35], [3.08, 1.542, 11.087], [0.002, 1.542, 11.087], [4.618, 8.281, 11.194], [1.54, 8.282, 11.194], [4.618, 4.042, 11.2], [1.539, 4.042, 11.2], [3.079, 6.165, 11.522], [6.157, 6.164, 11.522], [6.156, 8.467, 13.368], [3.078, 8.467, 13.368], [6.157, 3.85, 13.372], [3.079, 3.85, 13.372], [4.618, 1.54, 13.33], [1.54, 1.541, 13.33], [4.617, 6.158, 13.584], [1.539, 6.158, 13.584], [-0.0, 1.546, 15.547], [-0.001, 6.158, 15.664], [3.078, 1.546, 15.547], [3.078, 6.158, 15.664], [4.617, 8.512, 15.575], [4.618, 3.805, 15.579], [1.538, 8.512, 15.575], [1.539, 3.805, 15.58], [-0.001, 8.476, 17.707], [-0.001, 3.841, 17.738], [3.078, 8.476, 17.707], [3.078, 3.841, 17.738], [4.617, 6.15, 17.754], [4.617, 1.547, 17.738], [1.538, 6.15, 17.754], [1.539, 1.547, 17.738], [-0.001, 6.143, 19.931], [-0.002, 1.557, 19.917], [3.077, 6.143, 19.931], [3.077, 1.557, 19.917], [4.616, 3.846, 19.898], [4.617, 8.469, 19.853], [1.538, 3.846, 19.898], [1.538, 8.469, 19.853]]}, "structure_relaxed_in_r2scan": {"lattice_angstrom": [[6.157, 0.0, 0.0], [0.0, 9.236, 0.0], [-1.54, -3.85, 34.633]], "species": ["Co", "Co", "Sc", "Sc", "Sc", "Sc", "Co", "Co", "Sc", "Sc", "Sc", "Sc", "Co", "Co", "Co", "Co", "C", "C", "Si", "Si", "Si", "Si", "Si", "Si", "C", "C", "C", "C", "C", "C", "Si", "Si", "Si", "Si", "Si", "Si", "C", "C", "C", "C", "C", "C", "Si", "Si", "Si", "Si", "Si", "Si", "C", "C", "C", "C", "C", "C", "Si", "Si", "Si", "Si", "Si", "Si", "C", "C", "C", "C", "C", "C", "Si", "Si", "Si", "Si", "Si", "Si", "C", "C", "C", "C", "C", "C", "Si", "Si", "Si", "Si", "Si", "Si", "C", "C", "C", "C", "C", "C", "Si", "Si", "Si", "Si", "Si", "Si", "C", "C", "C", "C", "C", "C", "Si", "Si", "Si", "Si", "Si", "Si", "C", "C", "C", "C", "C", "C", "Si", "Si", "Si", "Si", "Si", "Si", "Co", "Co", "Sc", "Sc", "Sc", "Sc", "Co", "Co", "Co", "Co", "Co", "Co", "Sc", "Sc", "Sc", "Sc", "Co", "Co", "Co", "Co", "Sc", "Sc", "Sc", "Sc", "Co", "Co", "Co", "Co", "Sc", "Sc", "Sc", "Sc", "Co", "Co", "Co", "Co", "Sc", "Sc", "Sc", "Sc"], "cartesian_positions_angstrom": [[4.618, 3.081, -12.765], [1.539, 3.081, -12.765], [6.157, 0.726, -12.597], [3.079, 0.726, -12.597], [3.079, 5.432, -12.597], [6.157, 5.432, -12.597], [1.539, 7.696, -12.552], [4.618, 7.696, -12.552], [6.157, 3.072, -10.668], [3.078, 3.072, -10.668], [3.078, 7.7, -10.413], [6.157, 7.7, -10.413], [4.618, 0.713, -9.986], [1.539, 0.713, -9.986], [1.539, 5.425, -9.993], [4.618, 5.425, -9.993], [1.539, 3.09, -9.113], [4.618, 3.09, -9.113], [0.0, 0.152, -8.255], [3.079, 0.152, -8.255], [3.079, 6.003, -8.258], [0.0, 6.003, -8.258], [3.078, 3.082, -8.034], [6.157, 3.082, -8.034], [3.078, 7.696, -7.247], [0.0, 7.696, -7.247], [0.0, 1.54, -6.996], [3.079, 1.54, -6.996], [3.079, 4.621, -6.993], [0.0, 4.621, -6.993], [1.54, 7.696, -6.094], [4.618, 7.696, -6.095], [4.618, 1.527, -5.944], [1.539, 1.527, -5.944], [1.539, 4.633, -5.942], [4.618, 4.633, -5.942], [1.539, 3.079, -4.873], [1.539, 6.187, -4.91], [1.539, -0.028, -4.911], [4.618, 3.079, -4.874], [4.618, 6.187, -4.91], [4.618, -0.028, -4.911], [3.079, 0.0, -3.81], [3.079, 3.079, -3.81], [3.079, 6.157, -3.81], [6.157, 0.0, -3.81], [6.157, 3.079, -3.81], [6.157, 6.157, -3.81], [3.079, 1.539, -2.721], [3.079, 4.618, -2.721], [3.079, 7.696, -2.721], [6.157, 1.539, -2.721], [6.157, 4.618, -2.721], [6.157, 7.696, -2.721], [4.618, 7.696, -1.633], [4.618, 1.539, -1.633], [4.618, 4.618, -1.633], [1.539, 7.696, -1.633], [1.539, 1.539, -1.633], [1.539, 4.618, -1.633], [4.618, 0.0, -0.544], [4.618, 3.079, -0.544], [4.618, 6.157, -0.544], [1.539, 0.0, -0.544], [1.539, 3.079, -0.544], [1.539, 6.157, -0.544], [0.0, 6.157, 0.544], [0.0, 0.0, 0.544], [0.0, 3.079, 0.544], [3.079, 6.157, 0.544], [3.079, 0.0, 0.544], [3.079, 3.079, 0.544], [0.0, 7.696, 1.633], [0.0, 1.539, 1.633], [0.0, 4.618, 1.633], [3.079, 7.696, 1.633], [3.079, 1.539, 1.633], [3.079, 4.618, 1.633], [1.539, 4.618, 2.721], [1.539, 7.696, 2.721], [1.539, 1.539, 2.721], [4.618, 4.618, 2.721], [4.618, 7.696, 2.721], [4.618, 1.539, 2.721], [1.539, 6.157, 3.81], [1.539, 0.0, 3.81], [1.539, 3.079, 3.81], [4.618, 6.157, 3.81], [4.618, 0.0, 3.81], [4.618, 3.079, 3.81], [3.079, 3.088, 4.897], [3.079, 6.158, 4.904], [3.079, -0.01, 4.897], [6.157, 3.087, 4.897], [6.157, 6.157, 4.904], [6.157, -0.009, 4.897], [6.157, 1.538, 5.966], [3.079, 1.538, 5.966], [6.157, 4.624, 6.005], [3.079, 4.625, 6.004], [6.157, 7.689, 6.007], [3.079, 7.689, 6.007], [4.618, 1.54, 7.041], [1.54, 1.54, 7.04], [4.618, 4.626, 7.1], [1.54, 4.626, 7.1], [4.618, 7.687, 7.103], [1.539, 7.687, 7.103], [1.539, 3.074, 8.145], [4.618, 3.074, 8.145], [4.618, 0.005, 8.15], [1.539, 0.005, 8.15], [4.618, 6.155, 8.228], [1.539, 6.155, 8.228], [6.157, 0.318, 9.203], [3.078, 0.318, 9.203], [3.079, 2.774, 9.205], [0.0, 2.774, 9.205], [6.157, 6.157, 9.36], [3.078, 6.156, 9.36], [3.078, 1.536, 11.139], [-0.0, 1.536, 11.139], [4.618, 8.305, 11.219], [1.539, 8.305, 11.219], [4.618, 4.02, 11.223], [1.539, 4.02, 11.223], [3.078, 6.166, 11.511], [6.157, 6.166, 11.511], [6.157, 8.458, 13.378], [3.078, 8.458, 13.378], [6.157, 3.869, 13.383], [3.078, 3.869, 13.383], [4.617, 1.545, 13.336], [1.539, 1.545, 13.336], [4.617, 6.162, 13.57], [1.539, 6.162, 13.57], [-0.001, 1.546, 15.544], [-0.0, 6.155, 15.651], [3.078, 1.546, 15.544], [3.078, 6.156, 15.651], [4.618, 8.512, 15.564], [4.617, 3.81, 15.571], [1.539, 8.512, 15.564], [1.539, 3.81, 15.571], [-0.001, 8.472, 17.692], [-0.001, 3.848, 17.73], [3.078, 8.472, 17.692], [3.078, 3.848, 17.73], [4.617, 6.156, 17.74], [4.617, 1.545, 17.723], [1.539, 6.156, 17.74], [1.538, 1.545, 17.723], [-0.001, 6.148, 19.909], [-0.001, 1.552, 19.899], [3.078, 6.148, 19.909], [3.078, 1.552, 19.899], [4.617, 3.846, 19.883], [4.617, 8.47, 19.838], [1.538, 3.846, 19.883], [1.538, 8.47, 19.838]]}}], "notes_on_the_results": {"notes": ["at electron barriers under 0.02 eV the Fermi level is inside r²SCAN's own conduction band, whose electrons may hold the barrier up", "the search could add or remove atoms at the chemical potentials given, as if from a reservoir, and the interface energy includes what that gained; had the two crystals been their only source, with pure elements left over, the same cells would give 1.91 J/m², or less if those elements reacted in turn"]}, "run_times": ["structure search with the learned potential PET-MAD, 3 runs (112 to 160 atoms): 542 to 968 s each on 16 vCPUs (AMD EPYC).", "r²SCAN relaxation in our DFT code, 2 runs (112 to 160 atoms): 67 to 112 s each on 16 vCPUs (AMD EPYC).", "r²SCAN single point in our DFT code (112 atoms): 182 s on 16 vCPUs (AMD EPYC).", "r²SCAN single point in our DFT code (160 atoms): 246 s on 16 vCPUs (Intel Xeon)."]}